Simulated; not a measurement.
{"formula": "Sc2Cu", "space_group": "Cmcm", "property": "orbital make-up of the electronic states", "method": {"name": "r²SCAN, with Löwdin's projections of the states", "program": "our DFT code", "known_error": "In our tests on 61 crystals, our DFT code and VASP agreed within 0.05 eV on a centre and 1 point on a share nine times in ten, but another choice of orbitals often changes a share by 10 to 60% of itself, and typically moves a centre by 0.1 eV, or by 0.3 for an early metal's d and 0.7 for a metal's p."}, "notes": ["Our DFT code projects the states on free atoms' orbitals, made orthogonal by Löwdin's method, and our own script averages over energy, so counts and shares are approximate.", "A shell's centre is the mean energy of the middle 80% of its filled states, over all its element's atoms, and its marks are the means around their 10% and 90% points. Its count includes its share of the bonds, so a formally empty shell has one too.", "Energies are from the Fermi level, and states are counted down to −12 eV, or −17 for Sc 3d. A shell may have gaps between its marks, so its centre is a mean and needn't be a level. Weight in a distant band can pull a mark far out, and the centre too.", "Densities of states are of both spins, and are converged to about 5%, except beside narrow peaks and in dips. Those at the Fermi level are averaged over about 0.1 eV, so beside a steep edge they take in its tail.", "The rest of the states lies in shells that aren't named, such as most elements' outer s, or in no orbital, as between the atoms. Most metals' empty p shells aren't projected on, so their neighbours' counts and shares take in part of that weight.", "The d shell of Sc is wide enough to take in part of the neighbours' states, so its weight in the filled states and at the Fermi level can be too high."], "caution": "The crystal's structure or ground state is in some doubt; see the notes after the results.", "structure": {"cell": {"a": 3.288, "b": 14.916, "c": 4.752}, "sites": [["Sc", "4c", 0, 0.0785, 0.25], ["Sc", "4c", 0, 0.7816, 0.25], ["Cu", "4c", 0, 0.4277, 0.25]], "relaxed_in": "r²SCAN", "starting_structure": "a calculated one from the Alexandria database"}, "values": {"filled_shells": {"Sc 3d": {"electrons_per_atom": 1.9, "centre_eV": -1.27, "lower_mark_eV": -3.5, "upper_mark_eV": -0.2}, "Cu 3d": {"electrons_per_atom": 9.7, "centre_eV": -3.31, "lower_mark_eV": -3.7, "upper_mark_eV": -2.8}}, "states_at_the_fermi_level_per_eV_per_atom": 0.97, "mean_states_per_eV_per_atom_in_ranges_from_the_fermi_level": {"−1.5 to 0 eV": 0.83, "−0.3 to 0 eV": 0.96, "0 to 0.3 eV": 0.93, "0 to 1.5 eV": 1.0}, "shares_at_the_fermi_level_percent": {"Sc 3d": 76, "Cu 3d": 5, "the rest": 19}, "states_at_the_fermi_level_per_eV_per_atom_of_its_element": {"Sc 3d": 1.11, "Cu 3d": 0.13}}, "ground_state": {"method": "r²SCAN", "program": "our DFT code", "energy_above_hull_meV_per_atom": 68, "magnetic_order": "none"}, "notes_on_the_results": {"notes": ["Within 1.5 eV of the Fermi level the density of states, per eV and atom and averaged over about 0.1 eV, is highest (1.58) at the upper end of that range. Within 1.5 eV of the Fermi level it is lowest (0.38) at the lower end of that range.", "The remaining notes are on the crystal's structure and ground state.", "The crystal lies 68 meV per atom above another structure of this formula, one built by analogy with a form of Sc₂Au, in space group Pnma."]}, "run_times": {"this_property": ["Our DFT code, r²SCAN single point with density of states (6 atoms, 968 k-points, 5,600-point k-mesh for the density of states): 30 s on 16 vCPUs (Intel Xeon)."]}}